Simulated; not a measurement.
{"title": "GaH(g) → GaH*, on GaN(000-1)-2×2 with Ga adatoms", "sort": "adsorption of a growth species", "process": "epitaxy on GaN from the vapour, or its doping, pretreatment or contamination", "equation": "GaH(g) → GaH*", "surface": "GaN(000-1)-2×2 with Ga adatoms: the face that ends in N, with one adatom over a hollow and one rest atom in each 2×2 unit. It is clean. In the equation, * marks a group on the surface.", "molecules": ["gallium monohydride"], "series": [{"series": "adsorption of a growth species, as the reaction changes (crystal: GaN; face: (000-1)-2×2 with metal adatoms; cover: none)", "what_changes": "the reaction", "here": "GaH(g) → GaH*"}, {"series": "adsorption of a growth species, as the face changes (reaction: GaH(g) → GaH*; crystal: GaN; cover: none)", "what_changes": "the face", "here": "(000-1)-2×2 with metal adatoms"}, {"series": "adsorption of a growth species, as the crystal changes (reaction: GaH(g) → GaH*; face: (000-1)-2×2 with metal adatoms; cover: none)", "what_changes": "the crystal", "here": "GaN"}], "method": {"slab": "The slab has 8 atomic layers, and was built at the bulk's r²SCAN+rVV10 lattice constants. Its lowest two layers are held, as is the underside's ending of H on three dangling bonds in four and NH₃ on the fourth. The top's reconstruction and cover were chosen, and weren't tested against others. For this record DFT relaxed all but the 45 held atoms of the slab's 120 (Ga₅₁N₅₁H₁₈), in a periodic cell of 11.01 by 11.01 Å at 120° (1.05 nm²) that is 27.5 Å high.", "dft": "Plane-wave PAW DFT in our DFT code, with a cutoff of 510 eV (around which the plane waves fade out), a 2×2 mesh of k-points shifted from Γ by 0.5 and 0.5 of a step, Gaussian smearing of 0.02 eV and a dipole correction. Each gas is one molecule in a box, at the same cutoff. Structures were converged on r²SCAN+rVV10's own forces, to 0.03 eV/Å unless a doubt says otherwise, by our optimiser, in which a learned potential only chooses the next point. Each energy is then a single point with a search for lower electronic states, magnetic ones included. The values in HSE06-D3(BJ), rev-vdW-DF2, RPBE and ωB97M-V are such single points on r²SCAN+rVV10's structures, and not those methods' own minima or saddles. RPBE has no dispersion term, so can put a state that dispersion binds, as it does a large adsorbed molecule, far too high.", "search": "Where a state's sites or forms were searched, that was done with the potential PET-MAD (PET-MAD-S 1.6, learned from r²SCAN without spin), with D3(BJ) added. DFT relaxed the lowest few, and its lowest is given, passing over any that were seen to have split or swapped atoms. A lower form may exist. The potential also began with the molecule inside the surface's bonds, and from the forms that like molecules took on like faces."}, "known_errors": ["This sort of step hasn't been checked against measurements. Where 17 of our saddles' energies from the gas were set against experiments, mostly for small molecules on silicon and metals, r²SCAN+rVV10 was off by 0.38 eV on average (70% of their mean size), and too low in 16. On the same structures the error was 0.30 eV (55%) in rev-vdW-DF2, 0.28 eV (51%) in RPBE.", "On our structures, mostly of non-metals, VASP's single points repeated 133 of r²SCAN+rVV10's barriers to 0.008 eV on average (1% of their mean size), and 159 reaction energies to 0.012 eV (1%). A finer k-mesh moved such values by under 0.01 eV on average (under 1%), and by 0.17 eV at most.", "Energies are electronic ones, extrapolated to no smearing, with no zero-point, thermal or entropy terms and no spin–orbit coupling. They hold for this slab and coverage, and the slab's size wasn't varied for this case."], "doubts": ["Some of these results are doubtful; see the notes after them."], "values": [{"quantity": "adsorption energy", "definition": "The energy with the molecule in the lowest place that was found, less that of the surface and the molecule apart, so it's negative where it binds. No path from the gas was calculated. Forms in which its metal takes a lattice atom's site, or its ligand passes to the surface, can lie lower, and were passed over.", "eV": {"r²SCAN+rVV10": -3.63, "HSE06-D3(BJ)": -3.83, "rev-vdW-DF2": -3.37, "RPBE": -2.92}, "agreement": "The slab's 3 methods with dispersion agree on the sign, and span 0.46 eV, or 13% of r²SCAN+rVV10's value. RPBE, without dispersion, has the same sign as r²SCAN+rVV10."}], "states": {"about": "All of these are r²SCAN+rVV10's, unless a key names another method. An atom's number is its place in the cell, and a bonded neighbour is any atom within about 1.3 times the sum of the covalent radii, which at a saddle can be a mere contact. A slab's gap and edges are those of the whole thin slab at its k-points, surface states and underside included, so they aren't the material's own. Those points omit Γ, so they can overstate even the slab's gap, and serve only to compare states. Where a molecule has no bound empty level, its LUMO is a state of its box. The dipole is the whole cell's, and is positive where its positive end is on top.", "each": [{"state": "the surface", "formula": "Ga₅₁N₅₁H₁₈", "forms_relaxed_by_dft": 1, "gap_eV": {"r²SCAN+rVV10": 1.22, "HSE06-D3(BJ)": 1.91}, "band_edges_from_the_vacuum_eV": {"r²SCAN+rVV10": {"highest_filled": -5.01, "lowest_empty": -3.79}, "HSE06-D3(BJ)": {"highest_filled": -5.22, "lowest_empty": -3.31}}, "dipole_e_Å": -0.21}, {"state": "GaH in the gas", "formula": "GaH", "bonded_neighbours_Å": {"Ga1": "H2 1.67", "H2": "Ga1 1.67"}, "bader_charges_e": {"Ga1": 0.51, "H2": -0.51}, "homo_lumo_gap_eV": {"r²SCAN+rVV10": 3.02, "HSE06-D3(BJ)": 3.52}}, {"state": "GaH on the surface", "formula": "Ga₅₂N₅₁H₁₉", "forms_relaxed_by_dft": 6, "bonded_neighbours_Å": {"Ga121": "H122 1.53, N2 2.07, N3 2.07, N12 2.08", "H122": "Ga121 1.53"}, "bader_charges_e": {"Ga121": 1.43, "H122": -0.32}, "gap_eV": {"r²SCAN+rVV10": 1.18, "HSE06-D3(BJ)": 1.9}, "band_edges_from_the_vacuum_eV": {"r²SCAN+rVV10": {"highest_filled": -5.19, "lowest_empty": -4.01}, "HSE06-D3(BJ)": {"highest_filled": -5.49, "lowest_empty": -3.6}}, "dipole_e_Å": -0.37, "positions_Å": "N2 7.51 -0.02 16.74; N3 10.01 1.43 16.74; N12 9.99 -1.42 16.63; Ga121 9.19 -0.03 17.96; H122 9.24 -0.12 19.48"}]}, "notes_on_the_results": {"doubts": ["With the molecule on it, the slab's own N2–Ga118 and N3–Ga118 parted, so the adsorption energy includes that opening."]}, "run_times": ["relaxations with the learned potential PET-MAD and D3(BJ), 4 runs (122 atoms): 80 to 129 s each on 8 vCPUs (AMD EPYC, Intel Xeon).", "r²SCAN+rVV10 relaxation in our DFT code, with the learned potential PET-MAD choosing the steps, 7 runs (120 to 122 atoms): 57 to 601 s each on 16 vCPUs (AMD EPYC, Intel Xeon).", "r²SCAN+rVV10 single point in our DFT code, with a search for lower electronic states, 7 runs (120 to 122 atoms): 99 to 995 s each on 16 vCPUs (AMD EPYC, Intel Xeon).", "rev-vdW-DF2 single point in our DFT code, with a search for lower electronic states, 2 runs (120 to 122 atoms): 103 to 304 s each on 16 vCPUs (AMD EPYC, Intel Xeon).", "RPBE single point in our DFT code, with a search for lower electronic states, 2 runs (120 to 122 atoms): 97 to 103 s each on 16 vCPUs (AMD EPYC).", "HSE06-D3(BJ) single point in our DFT code, with a search for lower electronic states (120 atoms): 976 s on 16 vCPUs (AMD EPYC).", "ωB97M-V single point in our DFT code, with a search for lower electronic states (120 atoms): 1,867 s on 16 vCPUs (AMD EPYC).", "r²SCAN+rVV10 relaxation of a molecule in our DFT code, with the learned potential PET-MAD choosing the steps (2 atoms): 13 s on 8 vCPUs (AMD EPYC).", "r²SCAN+rVV10 single point of a molecule in our DFT code, with a search for lower electronic states (2 atoms): 20 s on 8 vCPUs (AMD EPYC).", "rev-vdW-DF2 single point of a molecule in our DFT code, with a search for lower electronic states (2 atoms): 9 s on 8 vCPUs (AMD EPYC).", "RPBE single point of a molecule in our DFT code, with a search for lower electronic states (2 atoms): 7 s on 8 vCPUs (AMD EPYC).", "HSE06-D3(BJ) single point of a molecule in our DFT code, with a search for lower electronic states (2 atoms): 10 s on 8 vCPUs (AMD EPYC).", "ωB97M-V single point of a molecule in our DFT code, with a search for lower electronic states (2 atoms): 28 s on 8 vCPUs (AMD EPYC).", "HSE06-D3(BJ) single point in our DFT code, with a search for lower electronic states (122 atoms): 24 s on one H100."]}